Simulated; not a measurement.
{"formula": "NbOICl2", "space_group": "C2", "property": "Bader charges", "method": {"name": "r²SCAN+rVV10, with Bader's analysis of the density", "program": "our DFT code", "known_error": "In our tests on over 100 crystals, our DFT code's and VASP's mean charges of an element differed by 0.01 e in the median, and by about 0.3 e at most, in perchlorates, where our DFT code's match a calculation with all the electrons."}, "notes": ["Sites are numbered by element in the order of the structure's list, and are given only where an element's atoms differ by 0.05 e or more.", "A Bader charge is not an oxidation state: in a salt it's usually smaller, and in an alloy it also counts how the atoms share the space.", "Our own script averages the atoms' charges, and gives any maximum of the density on a bond between two like atoms of a non-metal or metalloid to those atoms.", "The values leave out spin–orbit coupling.", "The remaining notes are on the crystal's structure and ground state.", "The gap of a halide in r²SCAN+rVV10 is typically 25 to 35% too narrow, by our tests."], "structure": {"cell": {"a": 13.025, "b": 3.875, "c": 11.368, "beta": 116.31}, "sites": [["Nb", "4c", 0.1145, 0, 0.183], ["O", "4c", 0.1032, 0.5372, 0.1702], ["I", "4c", 0.0968, 0.0426, 0.4061], ["Cl", "4c", 0.1011, 0.0499, 0.9522], ["Cl", "4c", 0.1905, 0.5442, 0.7378]], "relaxed_in": "r²SCAN+rVV10", "starting_structure": "a calculated one from the Open Quantum Materials Database"}, "values": {"mean_charges_e": {"Nb": 2.46, "O": -1.08, "I": -0.28, "Cl": -0.55}, "charges_of_unlike_sites_e": {"Cl1": -0.59, "Cl2": -0.51}, "mean_basin_volumes_Å3": {"Nb": 11.0, "O": 14.8, "I": 43.1, "Cl": 29.8}}, "ground_state": {"method": "r²SCAN+rVV10", "program": "our DFT code", "energy_above_hull_meV_per_atom": 0, "magnetic_order": "none"}, "run_times": {"this_property": ["Our DFT code, r²SCAN+rVV10 single point with Bader charges (10 atoms, 160 k-points): 16 s on 16 vCPUs (Intel Xeon)."]}}